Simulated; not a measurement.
{"formula": "UPu3P4", "space_group": "Pm-3m", "property": "magnetic ground state among collinear orders", "method": {"name": "r²SCAN", "program": "dft", "known_error": "On compounds of Ce, Yb and the actinides in our tests, it told rightly whether a magnet has a net moment or is an antiferromagnet in 29 of 41, and gave moments to 30 of 43 that have no magnetic order."}, "notes": ["The moments are spins alone, and a site's is that within a sphere whose radius is about 0.4 of its atom's shortest bond.", "A label such as P1 counts that element's sites, in the structure's order.", "The values with spin–orbit coupling rest on a further run, with no atom moved and the spins started along c. All the others leave it out. A small change in an actinide's spin doesn't show that the coupling matters little.", "A partly filled 5f shell has several states in r²SCAN, and a calculation can end in one that is up to 0.1 eV per atom above the lowest, with another gap and another ranking of the magnetic orders. In our tests, r²SCAN's volumes for metals with moments on uranium, plutonium or americium ran from 6% too small to 15% too large.", "The moments on uranium and plutonium are the spins alone, without the orbital moment, which opposes the spin and is usually as large or larger. The real moments on uranium and plutonium, and their order, may be quite different, and in many such metals they vanish. With five 5f electrons plutonium's real moment is about 1 μB at most, and with six it is zero, so a larger spin here doesn't mean a larger real moment.", "r²SCAN can give a metal moments that are too large, or that the real one lacks, and can choose the wrong order."], "caution": "Some of these results are doubtful; see the notes after them.", "values": {"magnetic_order": "antiferromagnetic", "kind_of_order_is_decided_in_this_method": true, "net_moment_μB_per_formula_unit": 0.0, "site_moments_μB": {"U": [2.16, -2.16], "Pu": [4.66, -4.66], "P1": [0.15, -0.15, 0.0], "P2": [0.13, -0.13, 0.0]}, "with_spin_orbit": {"sizes_of_spin_moments_μB": {"U": 1.97, "Pu": 4.42}}, "without_it_on_the_same_k_points": {"sizes_of_spin_moments_μB": {"U": 2.16, "Pu": 4.66}}, "list_of_orders_from_another_structure_or_filling": [{"order": "the ground state's order (spins opposed in 1/4 of the Pu–U pairs at 4.05 Å and half of the U–U pairs at 5.72 Å)", "energy_meV_per_magnetic_atom": -63}, {"order": "parallel spins", "energy_meV_per_magnetic_atom": 0}, {"order": "Pu opposed to U (spins opposed in all of the Pu–U pairs at 4.05 Å and none of the U–U pairs at 5.72 Å)", "energy_meV_per_magnetic_atom": 18.2}]}, "structure": {"cell": {"a": 5.724}, "sites": [["U", "1a", 0, 0, 0], ["Pu", "3c", 0, 0.5, 0.5], ["P", "1b", 0.5, 0.5, 0.5], ["P", "3d", 0.5, 0, 0]], "relaxed_in": "r²SCAN", "starting_structure": "a calculated one from the Alexandria database"}, "ground_state": {"method": "r²SCAN", "program": "dft", "energy_above_hull_meV_per_atom": 0}, "notes_on_the_results": {"notes": ["By their coarse meshes of k-points, the list's energies can be several meV off.", "Spins are opposed in 1/4 of the Pu–Pu pairs at 4.05 Å and in 1/4 of the Pu–U pairs at 4.05 Å. The spins form (111) layers 3.3 Å apart, two up and two down.", "This is the lowest state found from eight collinear starts. The list's distances and energies, per U or Pu atom, are from rougher runs with fewer k-points, on the structure to which parallel spins first relaxed. With the two compared states relaxed and with the full k-points, this state lies 15.0 meV per U or Pu atom below parallel spins. The list leaves out further states, from +28 up.", "Parallel spins gain 49 meV per U or Pu atom by a distortion that changes the crystal's symmetry, to which an opposed order led, and the comparison allows for that. Much of that gain may come from another filling of the f orbitals, and not from the atoms' moves.", "In its magnetic order, a distortion strains the crystal by up to 1.1%, which is averaged out in the structure that is given.", "The list is from before parallel spins gained 49 meV per U or Pu atom, so its differences hold much of that gain, and aren't couplings of the spins.", "DFT can miss strong correlation in the 5f bands of uranium and plutonium, so the real states at the Fermi level may be quite different.", "Spin–orbit coupling takes the ground state's density of states at the Fermi level from 0.82 to 1.01 per eV per atom. So large a change may come from a sharp peak, and is then unreliable."]}}